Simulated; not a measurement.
{"formula": "Y2Cr4Al3C3", "space_group": "C2/c", "property": "plasma frequency and Fermi velocity", "method": {"name": "r²SCAN", "program": "The DFT code and BoltzTraP2 26.3.1", "known_error": "In our tests on 28 metals, its plasma frequencies missed the measured ones by 13% in the median and were mostly too high, most of all in the magnets Fe and FeSn, at 1.7 and 2.6 times the measured."}, "notes": ["BoltzTraP2 interpolated the bands from 1357 irreducible k-points. The sums over the Fermi surface are at 300 K, without spin–orbit coupling. The plasma frequency is Drude's, unscreened. All electrons are taken to have one mean free path λ, which isn't calculated. Correlations that make electrons heavier are left out.", "These are the figures of the magnetic order that is given, and can change much with that order.", "The remaining notes are on the crystal's structure and ground state.", "r²SCAN can give a metal moments that are too large, or that the real one lacks, and can choose the wrong order."], "values": {"plasma_frequency_eV": 1.35, "rms_fermi_velocity_1e5_m_per_s": 1.56, "resistivity_times_mean_free_path_1e-16_ohm_m2": 48.9, "lowest_plasma_frequency_eV": 1.18, "highest_plasma_frequency_eV": 1.45, "resistivity_times_mean_free_path_along_best_axis_1e-16_ohm_m2": 43.1, "resistivity_times_mean_free_path_along_worst_axis_1e-16_ohm_m2": 58.5}, "structure": {"cell": {"a": 9.305, "b": 5.379, "c": 13.598, "beta": 103.14}, "sites": [["Y", "8f", 0.0402, 0.079, 0.883], ["Cr", "8f", 0.1075, 0.4046, 0.0725], ["Cr", "8f", 0.232, 0.4226, 0.4276], ["Al", "4e", 0, 0.4228, 0.25], ["Al", "8f", 0.2483, 0.1652, 0.2503], ["C", "4c", 0.25, 0.25, 0], ["C", "8f", 0.09, 0.2705, 0.4999]], "relaxed_in": "r²SCAN", "starting_structure": "a calculated one from the Open Quantum Materials Database"}, "ground_state": {"method": "r²SCAN", "program": "dft", "energy_above_hull_meV_per_atom": 0, "magnetic_order": "antiferromagnetic"}, "notes_on_the_results": {"notes": ["The plasma frequency is 1.45 eV at 11° from a, 1.39 along b and 1.18 at 11° from the normal to the ab plane, with a root mean square of 1.35. On their own k-mesh, these sums have 0.39 states per eV and atom at the Fermi level.", "The resistivity times λ is 43.1 × 10⁻¹⁶ Ω m² at 19° from a, 47.4 along b and 58.5 at 19° from the normal to the ab plane, with a harmonic mean of 48.9."]}, "run_times": {"this_property": ["r²SCAN single point with band energies, 9 runs (24 atoms, 300 k-points, spin-polarised): from 88 s (bands at 70 k-points) to 3.3 min (bands at 320 k-points) on 16 vCPUs (AMD EPYC), summing to 24 min.", "BoltzTraP2, band interpolation and Boltzmann transport, 4 runs (24 atoms, 16 bands): from 3 s (70 irreducible k-points) to 9 s (1,357 irreducible k-points) on 4 vCPUs (Intel Xeon), summing to 19 s.", "Together these used 6.4 vCPU-hours."]}}